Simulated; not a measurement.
{"formula": "Na2YPaS4", "space_group": "P2/m", "property": "relaxed structure and formation energy", "method": {"name": "r²SCAN", "program": "dft", "known_error": "On compounds of Pa to Cm in our tests, with or without rVV10, it missed over 50 measured formation enthalpies by 0.07 to 0.08 eV per atom and 147 volumes by 2.2% on average. Its competing phases and elements may have used any of our builds. Put on one zero, their energies agreed within 0.13 meV per atom in nine of ten, but about one magnetic run in fifty ended in another state."}, "notes": ["A learned potential took the relaxation's first steps, and DFT finished it. No distortion of lower symmetry was looked for, except any that an order of spins or orbitals brings, so the crystal may be unstable against one.", "The values with spin–orbit coupling rest on a further run, with no atom moved and the spins started along c. All the others leave it out. With Pa to Cm we haven't tested the coupling's effect on the formation energy against measurement, and it can differ much between functionals and between programs.", "The hull is built from a list of measured and predicted phases of these elements, in the same method. Most of those were relaxed by a learned potential and then loosely by DFT, which in a few left the potential's cell as it was.", "In our tests the cohesive energies of 22 transition metals missed by 0.4 eV per atom on average, and a compound carries its elements' errors in proportion.", "In our tests the cohesive energies of Th to Cm missed by up to 1 eV per atom.", "A label such as Na1 counts that element's sites, in the structure's order.", "The formation energy is relative to bcc Na, hcp Y (ferromagnetic in r²SCAN, unlike the real metal; the moments lower that metal by about 40 meV per Y atom), tetragonal Pa and orthorhombic S₈.", "Our list of phases has no other structure of this formula, so none was compared.", "Few compounds of Pa have been made, so a missing competing phase is likelier than usual.", "A partly filled 5f shell has several states in r²SCAN, and a calculation can end in one that is up to 0.1 eV per atom above the lowest, with another gap and another ranking of the magnetic orders.", "The moments on protactinium are the spins alone, without the orbital moment, which opposes the spin and is usually as large or larger. The real moments on protactinium, and their order, may be quite different, or they may vanish.", "Protactinium has no stable isotope, so this crystal is radioactive.", "r²SCAN can give a metal moments that are too large, or that the real one lacks, and can choose the wrong order."], "caution": "Some of these results are doubtful; see the notes after them.", "values": {"formation_energy_eV_per_atom": -1.903, "energy_above_hull_meV_per_atom": 46, "cohesive_energy_eV_per_atom": 4.96, "band_gap_eV": 0.0, "states_at_fermi_level_per_eV_per_atom": 0.2, "unenhanced_sommerfeld_coefficient_mJ_per_K2_per_mol_of_atoms": 0.48, "density_g_per_cm3": 4.47, "volume_Å3_per_atom": 22.92, "magnetic_order": "antiferromagnetic", "kind_of_order_is_decided_in_this_method": true, "net_moment_μB_per_formula_unit": 0.0, "formation_energy_with_spin_orbit_eV_per_atom": -1.9, "band_gap_with_spin_orbit_eV": 0.0, "states_at_fermi_level_with_spin_orbit_per_eV_per_atom": 0.31, "dimensions_of_bonding": 3, "is_polar": false, "nearest_neighbours_Å": {"Y–S": 2.76, "Pa–S": 2.79, "Na–S": 2.88}, "neighbours": {"Na1": "6 S (4 at 2.88 and 2 at 2.92 Å) [NaS₆ octahedron, angles 86 to 94°]", "Na2": "6 S (4 at 2.92 and 2 at 2.93 Å) [NaS₆ octahedron, angles 85 to 95°]", "Y": "6 S (4 at 2.76 and 2 at 2.77 Å) [YS₆ octahedron]", "Pa": "6 S at 2.79 Å [PaS₆ octahedron]", "S1": "2 Y at 2.76 Å, 1 Pa at 2.79 Å and 3 Na at 2.92 Å", "S2": "1 Y at 2.77 Å, 2 Pa at 2.79 Å and 3 Na (2 at 2.88 and 1 at 2.93 Å)"}, "shortest_distances_of_other_pairs_Å": {"Na–Na": 3.94, "Y–Y": 3.94, "Pa–Pa": 3.94, "Y–Pa": 3.99}, "lowest_mixture_of_other_formulas": [{"formula": "NaYS2", "space_group": "R-3m", "share_of_atoms": 0.5, "formation_energy_eV_per_atom": -2.146, "structure_is_from": "the Materials Project"}, {"formula": "Na2PaS3", "space_group": "C2/m", "share_of_atoms": 0.375, "formation_energy_eV_per_atom": -1.759, "structure_is_by_analogy": true}, {"formula": "PaS", "space_group": "Fm-3m", "share_of_atoms": 0.125, "formation_energy_eV_per_atom": -1.733, "structure_is_by_analogy": true}], "energy_above_that_mixture_meV_per_atom": 46}, "structure": {"cell": {"a": 6.94, "b": 3.941, "c": 7.082, "beta": 108.75}, "sites": [["Na", "1a", 0, 0, 0], ["Na", "1e", 0.5, 0.5, 0], ["Y", "1f", 0, 0.5, 0.5], ["Pa", "1g", 0.5, 0, 0.5], ["S", "2m", 0.2424, 0, 0.7313], ["S", "2n", 0.2503, 0.5, 0.2645]], "relaxed_in": "r²SCAN", "before_relaxation": {"source": "a calculated one from the Alexandria database", "space_group": "P2/m", "cell": {"a": 6.898, "b": 3.935, "c": 7.137, "beta": 108.43}, "sites": [["Na", "1a", 0, 0, 0], ["Na", "1e", 0.5, 0.5, 0], ["Y", "1f", 0, 0.5, 0.5], ["Pa", "1g", 0.5, 0, 0.5], ["S", "2m", 0.2452, 0, 0.7301], ["S", "2n", 0.2544, 0.5, 0.2666]]}}, "notes_on_the_results": {"notes": ["The states at the Fermi level are averaged over about 0.1 eV. Its bands overlap so little that this average may be what gives it most of them, so they and the Sommerfeld coefficient are only rough.", "Through its 6 S, Na1 shares edges with 6 Na, 4 Y and 2 Pa, and corners with 6 Pa. Through its 6 S, Na2 shares edges with 6 Na, 2 Y and 4 Pa, and corners with 6 Y. Through its 6 S, Y shares edges with 6 Na, 2 Y and 4 Pa, and corners with 6 Na. Through its 6 S, Pa shares edges with 6 Na, 4 Y and 2 Pa, and corners with 6 Na.", "It has no gap, as the valence and conduction bands overlap, by at least 0.05 eV. r²SCAN puts the filled 5f levels of protactinium too high and the empty ones too low, which can close a gap.", "With spin–orbit coupling it has no gap, as the valence and conduction bands touch. Without it there is none, as they overlap by at least 0.05 eV."]}, "run_times": {"relaxation_and_ground_state": ["The learned potential PET-MAD, first guess at the structure, which DFT may not use (8 atoms): 14 s on 4 vCPUs (AMD EPYC).", "r²SCAN single point, 2 runs (8 atoms): 13 s (240 k-points, light settings) and 22 s (54 k-points, spin-polarised) on 4 vCPUs (Intel Xeon).", "r²SCAN single point, 16 runs (spin-polarised): from 7 s (8 atoms, 240 k-points, light settings) to 42 s (16 atoms, 240 k-points) on 16 vCPUs (Intel Xeon), summing to 4.3 min.", "r²SCAN relaxation (8 atoms, 240 k-points, spin-polarised, 5 steps): 29 s on 16 vCPUs (Intel Xeon).", "r²SCAN single point with band energies, 2 runs (16 atoms, 240 k-points, spin-polarised): 30 s (bands at 20 k-points) and 58 s (bands at 192 k-points) on 16 vCPUs (Intel Xeon).", "r²SCAN single point with density of states (16 atoms, 70 k-points, 560-point k-mesh for the density of states, spin-polarised): 56 s on 16 vCPUs (Intel Xeon).", "r²SCAN+SOC single point with density of states (16 atoms, 70 k-points, 560-point k-mesh for the density of states): 7.7 min on 16 vCPUs (Intel Xeon).", "r²SCAN+SOC single point with band energies (16 atoms, 70 k-points, bands at 12 k-points): 78 s on 16 vCPUs (Intel Xeon).", "Together these used 4.4 vCPU-hours."]}}